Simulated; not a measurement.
{"formula": "C8H7NO4S", "space_group": "P-1", "property": "orbital make-up of the electronic states", "method": {"name": "r²SCAN+rVV10, with Löwdin's projections of the states", "program": "our DFT code", "known_error": "In our tests on 61 crystals, our DFT code and VASP agreed within 0.05 eV on a centre and 1 point on a share nine times in ten, but another choice of orbitals often changes a share by 10 to 60% of itself, and typically moves a centre by 0.1 eV, or by 0.3 for an early metal's d and 0.7 for a metal's p."}, "notes": ["Our DFT code projects the states on free atoms' orbitals, made orthogonal by Löwdin's method, and our own script averages over energy, so counts and shares are approximate.", "A shell's centre is the mean energy of the middle 80% of its filled states, over all its element's atoms, and its marks are the means around their 10% and 90% points. Its count includes its share of the bonds, so a formally empty shell has one too.", "Energies are from the valence-band top, and states are counted down to −12 eV. A shell may have gaps between its marks, so its centre is a mean and needn't be a level. Weight in a distant band can pull a mark far out, and the centre too.", "The shares of the highest filled and the lowest empty state are means over any states that are degenerate with them. Those within 0.3 eV can differ, since a flatter band nearby can outweigh that state.", "The rest of the states lies in shells that aren't named, such as most elements' outer s, or in no orbital, as between the atoms."], "caution": "Some of these results are doubtful; see the notes after them.", "structure": {"cell": {"a": 6.928, "b": 7.83, "c": 7.982, "alpha": 73.85, "beta": 85.46, "gamma": 81.56}, "sites": [["C", "2i", 0.0703, 0.2547, 0.1135], ["C", "2i", 0.1211, 0.0584, 0.2011], ["C", "2i", 0.2099, 0.6772, 0.4367], ["C", "2i", 0.2424, 0.4989, 0.5312], ["C", "2i", 0.2612, 0.8111, 0.5041], ["C", "2i", 0.3275, 0.4548, 0.6925], ["C", "2i", 0.3432, 0.7632, 0.6694], ["C", "2i", 0.378, 0.5862, 0.762], ["H", "2i", 0.0124, 1.0058, 0.7747], ["H", "2i", 0.0596, 0.5806, 0.0808], ["H", "2i", 0.1461, 0.7114, 0.3103], ["H", "2i", 0.2198, 0.998, 0.1129], ["H", "2i", 0.2056, 0.3944, 0.4793], ["H", "2i", 0.3807, 0.8659, 0.7234], ["H", "2i", 0.4433, 0.5499, 0.8874], ["O", "2i", 0.0262, 0.7146, 0.029], ["O", "2i", 0.1161, 0.3735, 0.17], ["O", "2i", 0.3047, 0.1553, 0.7377], ["O", "2i", 0.4608, 0.2332, 0.924], ["N", "2i", 0.3671, 0.2697, 0.7903], ["S", "2i", 0.2354, 0.0394, 0.4017]], "relaxed_in": "r²SCAN+rVV10", "starting_structure": "a measured one from the Crystallography Open Database"}, "values": {"filled_shells": {"C 2p": {"electrons_per_atom": 2.7, "centre_eV": -5.45, "lower_mark_eV": -9.8, "upper_mark_eV": -1.8}, "H 1s": {"electrons_per_atom": 0.6, "centre_eV": -6.49, "lower_mark_eV": -10.5, "upper_mark_eV": -3.4}, "O 2p": {"electrons_per_atom": 4.5, "centre_eV": -4.48, "lower_mark_eV": -9.0, "upper_mark_eV": -1.8}, "N 2p": {"electrons_per_atom": 1.9, "centre_eV": -8.26, "lower_mark_eV": -9.0, "upper_mark_eV": -6.5}, "S 3p": {"electrons_per_atom": 3.8, "centre_eV": -2.9, "lower_mark_eV": -6.9, "upper_mark_eV": -0.2}}, "shares_within_0.3_eV_of_the_valence_band_top_percent": {"S 3p": 56, "C 2p": 33, "O 2p": 6, "H 1s": 3, "N 2p": 1, "the rest": 1}, "shares_within_0.3_eV_of_the_conduction_band_bottom_percent": {"O 2p": 40, "C 2p": 26, "N 2p": 25, "S 3p": 5, "H 1s": 1, "the rest": 3}, "shares_of_the_highest_filled_state_percent": {"S 3p": 61, "C 2p": 29, "O 2p": 5, "H 1s": 3, "the rest": 1}, "shares_of_the_lowest_empty_state_percent": {"O 2p": 41, "C 2p": 27, "N 2p": 25, "S 3p": 3, "H 1s": 1, "the rest": 4}}, "ground_state": {"method": "r²SCAN+rVV10", "program": "our DFT code", "energy_above_hull_meV_per_atom": 351, "magnetic_order": "none"}, "notes_on_the_results": {"notes": ["What a shell has below the lowest energy that is counted, as in the 2s bands of N, O and F, is left out, so its count can be short. That limit may run through a band here, so the marks and centres of H 1s may depend on it.", "The remaining notes are on the crystal's structure and ground state.", "In our tests on crystals of molecules, so narrow a gap in r²SCAN+rVV10 was typically 25 to 40% narrower than HSE06's, which may itself be too narrow."]}, "run_times": {"this_property": ["Our DFT code, r²SCAN+rVV10 single point with density of states (42 atoms, 4×4×4 k-mesh, 8×8×8 k-mesh for the density of states): 87 s on 16 vCPUs (AMD EPYC)."]}}